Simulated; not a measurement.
{"formula": "Hf2Ni3Zn2", "space_group": "R-3m", "property": "plasma frequency and Fermi velocity", "method": {"name": "r²SCAN", "program": "The DFT code and BoltzTraP2 26.3.1", "known_error": "In our tests on 28 metals, its plasma frequencies missed the measured ones by 13% in the median and were mostly too high, most of all in the magnets Fe and FeSn, at 1.7 and 2.6 times the measured."}, "notes": ["BoltzTraP2 interpolated the bands from 213 irreducible k-points. The sums over the Fermi surface are at 300 K, without spin–orbit coupling. The plasma frequency is Drude's, unscreened. All electrons are taken to have one mean free path λ, which isn't calculated. Correlations that make electrons heavier are left out.", "These are the figures of the magnetic order that is given, and can change much with that order."], "caution": "The crystal's structure or ground state is in some doubt; see the notes after the results.", "structure": {"cell": {"a": 4.355, "c": 18.997}, "sites": [["Hf", "6c", 0, 0, 0.3911], ["Ni", "3a", 0, 0, 0], ["Ni", "6c", 0, 0, 0.2572], ["Zn", "6c", 0, 0, 0.1323]], "relaxed_in": "r²SCAN", "starting_structure": "a calculated one from the Alexandria database"}, "values": {"plasma_frequency_eV": 3.2, "rms_fermi_velocity_1e5_m_per_s": 3.67, "resistivity_times_mean_free_path_1e-16_ohm_m2": 19.0, "lowest_plasma_frequency_eV": 2.9, "highest_plasma_frequency_eV": 3.74, "resistivity_times_mean_free_path_along_best_axis_1e-16_ohm_m2": 13.2, "resistivity_times_mean_free_path_along_worst_axis_1e-16_ohm_m2": 24.4, "spin_polarisation_of_current_percent": 30}, "ground_state": {"method": "r²SCAN", "program": "dft", "energy_above_hull_meV_per_atom": 70, "magnetic_order": "ferromagnetic"}, "notes_on_the_results": {"notes": ["The plasma frequency is 2.90 eV in the ab plane and 3.74 along c, with a root mean square of 3.20.", "The resistivity times λ is 24.4 × 10⁻¹⁶ Ω m² in the ab plane and 13.2 along c, with a harmonic mean of 19.0.", "The mean plasma frequency is 2.59 eV for the majority spin and 1.89 eV for the minority spin, which add in squares. In these sums the two spins have 0.30 and 0.14 states per eV and atom, with root-mean-square velocities of 3.58 and 3.85 × 10⁵ m/s. With one relaxation time, the current's spin polarisation is 30%, in favour of the majority spin.", "The remaining notes are on the crystal's structure and ground state.", "DFT often gives a metal weak moments that the real one lacks, so this one's may not be real."]}, "run_times": {"this_property": ["r²SCAN single point with band energies, 3 runs (7 atoms, 864 k-points, spin-polarised): from 17 s (bands at 213 k-points) to 23 s (bands at 320 k-points) on 16 vCPUs, summing to 60 s.", "BoltzTraP2, band interpolation and Boltzmann transport, 2 runs (7 atoms, 8 bands): 5 s (98 irreducible k-points) and 5 s (213 irreducible k-points) on 4 vCPUs (AMD EPYC).", "Together these used 17 vCPU-minutes."]}}